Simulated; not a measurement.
{"formula": "ZrSiP2", "space_group": "Pm", "property": "relaxed structure and formation energy", "method": {"name": "r²SCAN", "program": "dft", "known_error": "On compounds other than oxides and halides in our tests, it missed measured formation enthalpies by 0.06 eV per atom and volumes by 1.6% on average. Its competing phases and elements may have used any of our builds. Put on one zero, their energies agreed within 0.13 meV per atom in nine of ten, but about one magnetic run in fifty ended in another state."}, "notes": ["A learned potential took the relaxation's first steps, and DFT finished it. No distortion of lower symmetry was looked for, except any that an order of spins or orbitals brings, so the crystal may be unstable against one.", "The hull is built from a list of measured and predicted phases of these elements, in the same method. Most of those were relaxed by a learned potential and then loosely by DFT, which in a few left the potential's cell as it was.", "In our tests the cohesive energies of 22 transition metals missed by 0.4 eV per atom on average, and a compound carries its elements' errors in proportion.", "A label such as P1 counts that element's sites, in the structure's order.", "Our list of phases has no other structure of this formula, so none was compared."], "caution": "Some of these results are doubtful; see the notes after them.", "values": {"formation_energy_eV_per_atom": -0.844, "energy_above_hull_meV_per_atom": 26, "cohesive_energy_eV_per_atom": 5.13, "band_gap_eV": 0.0, "states_at_fermi_level_per_eV_per_atom": 0.013, "unenhanced_sommerfeld_coefficient_mJ_per_K2_per_mol_of_atoms": 0.03, "density_g_per_cm3": 4.43, "volume_Å3_per_atom": 16.98, "magnetic_order": "none", "dimensions_of_bonding": 3, "is_polar": true, "nearest_neighbours_Å": {"Si–P": 2.22, "Zr–P": 2.71}, "neighbours": {"Zr": "7 P at 2.71 to 2.94 Å, 2 Si at 2.81 Å and 4 Zr (2 at 3.64 and 2 at 3.72 Å)", "Si": "3 P (1 at 2.22 and 2 at 2.31 Å) and 2 Zr at 2.81 Å [SiP₃, with angles of 98 and 104°; 2 more P at 2.92 Å]", "P1": "2 Si at 2.31 Å (104° apart) and 3 Zr (1 at 2.72, 1 at 2.86 and 1 at 2.94 Å)", "P2": "1 Si at 2.22 Å and 4 Zr (2 at 2.71 and 2 at 2.72 Å)"}, "shortest_distances_of_other_pairs_Å": {"Si–Si": 3.64}, "lowest_mixture_of_other_formulas": [{"formula": "SiP", "space_group": "Cmc2_1", "share_of_atoms": 0.5, "formation_energy_eV_per_atom": -0.182, "structure_is_from": "the Materials Project"}, {"formula": "ZrP", "space_group": "P6_3/mmc", "share_of_atoms": 0.5, "formation_energy_eV_per_atom": -1.557, "structure_is_from": "the Materials Project"}], "energy_above_that_mixture_meV_per_atom": 26}, "structure": {"cell": {"a": 3.719, "b": 3.637, "c": 5.347, "beta": 110.03}, "sites": [["Zr", "1a", 0, 0, 0], ["Si", "1b", 0.3466, 0.5, 0.4138], ["P", "1a", 0.7317, 0, 0.4144], ["P", "1b", 0.4218, 0.5, 0.8438]], "relaxed_in": "r²SCAN", "before_relaxation": {"source": "a calculated one from the Alexandria database", "space_group": "Pm", "cell": {"a": 3.711, "b": 3.651, "c": 5.345, "beta": 110.19}, "sites": [["Zr", "1a", 0, 0, 0], ["Si", "1b", 0.3431, 0.5, 0.4117], ["P", "1a", 0.7373, 0, 0.4189], ["P", "1b", 0.4205, 0.5, 0.8446]]}}, "notes_on_the_results": {"notes": ["The states at the Fermi level are averaged over about 0.1 eV. The mesh of k-points doesn't resolve so few, so they and the Sommerfeld coefficient are only rough.", "Through its 7 P, Zr shares faces with 2 Zr, edges with 2 Zr and 2 Si, and corners with 8 Zr and 6 Si. Through its 3 P, Si shares edges with 2 Zr, and corners with 6 Zr and 2 Si (Si–P–Si 104°).", "The formation energy is relative to ω-Zr (lower in r²SCAN than its usual form), diamond Si and black P (measured enthalpies usually start from red P or else from white P, which lies higher).", "The relaxed crystal is itself among the listed phases, one from Alexandria.", "No moments survive from a start with parallel spins.", "It has no gap, as the valence and conduction bands overlap, by at least 0.20 eV.", "Its bands, in r²SCAN, touch or overlap only slightly, and that functional can close a real gap."]}, "run_times": {"relaxation_and_ground_state": ["The learned potential PET-MAD, first guess at the structure, which DFT may not use (4 atoms): 14 s on 4 vCPUs (AMD EPYC).", "r²SCAN single point, 4 runs (4 atoms): from 7 s (490 k-points, light settings) to 13 s (490 k-points, spin-polarised, light settings) on 4 vCPUs (AMD EPYC), summing to 38 s.", "r²SCAN relaxation (4 atoms, 270 k-points, 7 steps): 12 s on 4 vCPUs (AMD EPYC).", "r²SCAN relaxation (4 atoms, 3,042 k-points, 7 steps): 25 s on 16 vCPUs (AMD EPYC).", "r²SCAN single point with band energies, 2 runs (4 atoms, 648 k-points): 8 s (bands at 866 k-points) and 15 s (bands at 2,948 k-points) on 16 vCPUs (AMD EPYC).", "r²SCAN single point with band energies, 2 runs (4 atoms, 648 k-points): 10 s (bands at 20 k-points) and 14 s (bands at 39 k-points) on 4 vCPUs (AMD EPYC).", "Together these used 19 vCPU-minutes."]}}